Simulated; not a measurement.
{"formula": "CuMn2O4", "space_group": "Imma", "property": "magnetic ground state among collinear orders", "method": {"name": "r²SCAN+U (U = 1.7 eV on Mn)", "program": "dft", "known_error": "On oxides and halides with a U in our tests, it told rightly whether a magnet has a net moment or is an antiferromagnet in 158 of 184, missed measured ordered moments by 0.3 μB on average, and gave an order to 10 of 11 that really have none. Its competing phases and elements may have used any of our builds. Put on one zero, their energies agreed within 0.13 meV per atom in nine of ten, but about one magnetic run in fifty ended in another state."}, "notes": ["The moments are spins alone, and a site's is that within a sphere whose radius is about 0.4 of its atom's shortest bond.", "A label such as Mn1 counts that element's sites, in the structure's order.", "The polarisation is averaged over about 0.1 eV.", "r²SCAN binds monovalent Cu in oxides too weakly against divalent Cu and the metal, by about 0.1 eV for each Cu atom in our test against measurement. So it makes Cu₂O unstable against CuO and Cu, though the real one is stable."], "caution": "Some of these results are doubtful; see the notes after them.", "values": {"magnetic_order": "ferrimagnetic", "kind_of_order_is_decided_in_this_method": false, "net_moment_μB_per_formula_unit": 7.0, "magnetisation_T": 1.11, "site_moments_μB": {"Cu": -0.33, "Mn1": 3.49, "Mn2": 3.04, "O2": -0.08}, "spin_polarisation_at_fermi_level_percent": 100, "whole_band_gap_of_the_insulating_spin_eV": 1.82, "list_of_orders": [{"order": "parallel spins on Mn1 and Mn2 with Cu opposed", "energy_meV_per_magnetic_atom": 0}, {"order": "spins opposed in all of the Mn1–Mn1 pairs at 2.89 Å, none of the Mn2–Mn2 pairs at 2.89 Å and all of the Mn1–Mn1 pairs at 5.26 Å", "energy_meV_per_magnetic_atom": 11.5}, {"order": "spins opposed in all of the Mn1–Mn1 pairs at 2.89 Å, none of the Mn2–Mn2 pairs at 2.89 Å and none of the Mn1–Mn1 pairs at 5.26 Å", "energy_meV_per_magnetic_atom": 25}]}, "structure": {"cell": {"a": 5.783, "b": 5.784, "c": 8.786}, "sites": [["Cu", "4e", 0, 0.25, 0.617], ["Mn", "4a", 0, 0, 0], ["Mn", "4c", 0.25, 0.25, 0.25], ["O", "8h", 0, 0.0263, 0.2501], ["O", "8i", 0.2261, 0.25, 0.0244]], "relaxed_in": "r²SCAN+U (U = 1.7 eV on Mn)", "starting_structure": "a calculated one from the Materials Project"}, "ground_state": {"method": "r²SCAN+U", "program": "dft", "energy_above_hull_meV_per_atom": 29}, "notes_on_the_results": {"notes": ["By their coarse meshes of k-points, the list's energies can be several meV off.", "The crystal's relaxation began in space group C2/m with 14 atoms in the primitive cell, and ended within 0.03 Å of the higher symmetry of space group Imma.", "This is the lowest state found from 18 collinear starts. The list's distances and energies, per Mn, are from rougher runs with fewer k-points, on the structure relaxed from parallel spins. With the two compared states relaxed and with the full k-points, the best other state whose large spins aren't parallel lies 10.1 meV per Mn higher. The list leaves out further states, from +35 up.", "The electrons with a U may settle in several states, and this is the lowest that a search found in this cell.", "It is a half-metal, with its gap in the minority spin.", "The crystal comes out as a metal with its U, which suits insulators: a U favours moments, and an order of charges or orbitals that would open a gap can be missed."]}}